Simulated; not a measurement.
{"material": "amorphous Sb₂₇Ge₅Te₅₆S₁₂", "nominal_atomic_percent": {"Ge": 5.0, "S": 12.0, "Sb": 27.0, "Te": 56.0}, "how_its_cells_were_made": "A learned potential (a NEP) cooled 6 melts of about 100 atoms (starting temperature 1200 K) at 0.7 K/ps, under 0.3 GPa, and another, PET-MAD, annealed them. VASP, in r²SCAN+rVV10 without spin, then relaxed each glass's atoms and volume at 0 K. The melts were cooled under a load, which was chosen to bring six trial glasses near their measured densities. So fast a quench leaves more disorder than a real glass has, and the composition may really crystallise or unmix.", "cells": 6, "density": {"method": "The volume that VASP's r²SCAN+rVV10 gave after the learned potential's quench.", "known_error": "It was about 4% under the measured density in 32 chalcogenide glasses and films.", "g_per_cm3": 5.48}, "thermal_conductivity": {"method": "Calculated by the harmonic theory of Allen and Feldman, in r²SCAN+rVV10 without spin, by our plane-wave PAW DFT code. That relaxed each cell's atoms again at its volume, to 0.003 eV/Å, and found its force constants by perturbation theory, at 300 eV and Γ. They were interpolated to 4×4×4 wavevectors, with the long-ranged forces of the Born charges. Those forces are left out in cells 2, 3, 4 and 6, where the filled and empty levels at that k-point, which may be a defect's, lie within 0.5 eV, and the levels there are smeared by 0.05 eV. A mode's diffusivity sums its couplings to the others by the heat flux, and we gave that sum's delta function a Gaussian's standard deviation of 0.28 to 0.3 meV, which is four spacings of the lower half of the modes. The modes have Bose–Einstein statistics, and the structure is frozen at every temperature. Anharmonicity, the long free paths of sound waves, any electrons' heat and a film's interfaces are left out.", "known_error": "It usually reads low, and it failed its check on changes. For about 35 chalcogenide glasses and films at room temperature, it gave a median of about 0.75 of the measured value, and 0.6 to 1.15 for eight in ten. Most bulk selenides read about 0.7, as did Ge₂Sb₂Te₅, the best-measured film, while one laboratory's films and two Te-rich glasses mostly read high. It followed the changes among bulk Ge–Ga–Se glasses, but among like tellurides it did worse than assuming none. Other temperatures are unchecked, and many such glasses soften or crystallise below 600 K.", "numerical_tests": "In tests on about ten chalcogenide cells, another k-point moved the value at 300 K by up to 4%, and the recommended 500 eV by about 1% at most. Leaving out the Born charges' forces lowered it by 2 to 6%. VASP's force constants, with our own sum, gave 7% more in one cell. Twice the atoms moved GeSe₂'s by −1 ± 3%.", "cautions": ["Some of these results are doubtful; see the notes after them."], "at_300_k_w_per_m_k": 0.15, "its_standard_error_over_the_cells": 0.003, "by_cell_at_300_k_w_per_m_k": {"1": 0.16, "2": 0.151, "3": 0.147, "4": 0.158, "5": 0.139, "6": 0.146}, "thermal_diffusivity_at_300_k_mm2_per_s": 0.127, "by_temperature_w_per_m_k": {"100 K": 0.141, "150 K": 0.146, "200 K": 0.149, "250 K": 0.15, "300 K": 0.15, "400 K": 0.151, "500 K": 0.151, "600 K": 0.151}, "notes_on_the_results": {"cautions": ["In cells 4 and 6, some interpolated modes away from Γ are imaginary, and are left out."]}}, "minimum_thermal_conductivity": {"method": "Cahill and Pohl's formula, for comparison, with the speeds of sound from Voigt's averages of VASP's r²SCAN+rVV10 elastic constants. For those a learned potential proposed how the ions follow a strain.", "known_error": "It reads high. For about 35 chalcogenides, the value at 300 K was a median 1.3 times the measured one, and 1.1 to 2.1 for eight in ten. Such cells' Young's moduli average about 14% under the measured ones, so the speeds are probably a little low.", "longitudinal_and_transverse_speeds_km_per_s": [2.26, 1.18], "at_300_k_w_per_m_k": 0.24, "at_high_temperature_w_per_m_k": 0.25}, "thermodynamics": {"method": "Our harmonic sums over the same r²SCAN+rVV10 modes of our DFT code, at constant volume.", "known_error": "They weren't checked against measurements. They leave out anharmonicity, expansion, the glass transition and the configurational entropy.", "heat_capacity_j_per_g_k": {"100 K": 0.178, "150 K": 0.199, "200 K": 0.208, "250 K": 0.213, "300 K": 0.216, "400 K": 0.219, "500 K": 0.22, "600 K": 0.221}, "vibrational_entropy_at_300_k_j_per_k_and_mole_of_atoms": 47.8, "zero_point_energy_mev_per_atom": 20.2}, "vibrations": {"method": "Our sums over the same harmonic r²SCAN+rVV10 modes and Allen–Feldman diffusivities of our DFT code, with the cells pooled. A participation ratio is 1 where all atoms share a mode's energy equally.", "known_error": "They weren't checked against measurements. In four cells of various glasses, VASP's wavenumbers agreed within about 5 cm⁻¹ (root mean square). So small a cell describes the lowest band poorly, and overstates a localised mode's participation ratio.", "columns": ["per cent of the modes", "their mean diffusivity in mm²/s", "per cent of the conductivity at 300 K", "their mean participation ratio at Γ", "per cent of the infrared intensity at Γ, by the Born charges of cells 1 and 5"], "by_wavenumber_per_cm": {"0 to 20": [3.6, 0.501, 14.5, 0.4, 0.6], "20 to 40": [12.2, 0.274, 27.0, 0.45, 3.5], "40 to 60": [15.4, 0.188, 23.4, 0.46, 6.8], "60 to 80": [14.5, 0.133, 15.5, 0.41, 8.9], "80 to 100": [9.7, 0.083, 6.4, 0.29, 10.4], "100 to 120": [7.2, 0.063, 3.6, 0.21, 10.1], "120 to 140": [8.3, 0.06, 3.9, 0.23, 11.1], "140 to 160": [10.1, 0.046, 3.6, 0.23, 8.7], "160 to 180": [7.9, 0.027, 1.7, 0.16, 5.2], "180 to 200": [1.1, 0.004, 0.0, 0.04, 2.8], "200 to 220": [1.5, 0.006, 0.1, 0.03, 3.9], "220 to 240": [1.5, 0.003, 0.0, 0.03, 2.9], "240 to 260": [0.7, 0.005, 0.0, 0.02, 6.1], "260 to 280": [0.8, 0.004, 0.0, 0.03, 2.6], "280 to 300": [1.7, 0.004, 0.1, 0.02, 4.6], "300 to 320": [1.8, 0.005, 0.1, 0.03, 5.5], "320 to 340": [0.7, 0.001, 0.0, 0.02, 1.8], "340 to 360": [0.4, 0.0, 0.0, 0.03, 1.1], "360 to 380": [0.7, 0.001, 0.0, 0.02, 1.3], "380 to 400": [0.3, 0.006, 0.0, 0.04, 2.1]}}, "run_times": ["r²SCAN+rVV10 relaxation, perturbation theory with a field and Allen–Feldman sums in our DFT code, 2 runs (98 atoms): 1,166 to 1,347 s each on 16 vCPUs (AMD EPYC, Intel Xeon).", "r²SCAN+rVV10 relaxation, perturbation theory and Allen–Feldman sums in our DFT code, 4 runs (98 to 102 atoms): 976 to 3,207 s each on 16 vCPUs (AMD EPYC)."]}